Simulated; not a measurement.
{"formula": "Ge5Si11", "space_group": "Cm", "property": "point defect", "of": {"defect": "interstitial H"}, "method": {"name": "r²SCAN supercell at one k-point, searched from several starting structures in PBEsol, corrected for its size, and set against HSE06's band edges", "program": "VASP 6.6.1, with our DFT code for the band edges and the permittivity, and pydefect 0.10.1 for the correction", "known_error": "Hydrogen's levels were 0.07 eV from measured ones on average in eight semiconductors; formation energies were 0.5 eV off for Schottky and Frenkel pairs, nearly all in halides, and a like calculation of neutral oxygen vacancies was 0.8 eV off."}, "notes": ["Charges from +1 to −1 were calculated, in a supercell of 96 atoms whose images lie 11.7 Å apart. There, at one mean-value k-point, away from Γ, VASP relaxed 14 defect structures with PBEsol, and then, with r²SCAN, the best at each charge that the defect held. A relaxation stops, often at its first step in the second functional, once it is predicted to gain under 4 meV more in the first or 8 meV in the second, and that gain is counted. One that runs out of steps may have up to 50 meV left. The size correction (after Kumagai and Oba) uses a static permittivity of 12.6 to 12.7 by axis.", "H₂ is taken as no richer than at 1000 K and 1 bar, and all else is at 0 K.", "Only its likeliest places were calculated, so a lower one may have been missed. Only the nearest neighbours are listed, so longer bonds may be left out."], "structure": {"cell": {"a": 27.809, "b": 3.895, "c": 13.492, "beta": 113.83}, "sites": [["Ge", "2a", 0, 0, 0], ["Ge", "2a", 0.028, 0, 0.3565], ["Ge", "2a", 0.1241, 0, 0.4375], ["Ge", "2a", 0.4036, 0, 0.1725], ["Ge", "2a", 0.528, 0, 0.6073], ["Ge", "2a", 0.6534, 0, 0.0443], ["Ge", "2a", 0.7478, 0, 0.6263], ["Ge", "2a", 0.7795, 0, 0.4808], ["Ge", "2a", 0.8702, 0, 0.0582], ["Ge", "2a", 0.9038, 0, 0.9169], ["Si", "2a", 0.0295, 0, 0.8557], ["Si", "2a", 0.1222, 0, 0.9321], ["Si", "2a", 0.1537, 0, 0.7935], ["Si", "2a", 0.1549, 0, 0.2944], ["Si", "2a", 0.2475, 0, 0.3697], ["Si", "2a", 0.2467, 0, 0.8731], ["Si", "2a", 0.279, 0, 0.2312], ["Si", "2a", 0.2797, 0, 0.7366], ["Si", "2a", 0.372, 0, 0.3137], ["Si", "2a", 0.3721, 0, 0.8071], ["Si", "2a", 0.4039, 0, 0.6694], ["Si", "2a", 0.497, 0, 0.7498], ["Si", "2a", 0.4976, 0, 0.2463], ["Si", "2a", 0.5304, 0, 0.1109], ["Si", "2a", 0.623, 0, 0.1881], ["Si", "2a", 0.6228, 0, 0.6863], ["Si", "2a", 0.6539, 0, 0.5482], ["Si", "2a", 0.7482, 0, 0.1236], ["Si", "2a", 0.7762, 0, 0.9805], ["Si", "2a", 0.8741, 0, 0.5619], ["Si", "2a", 0.9033, 0, 0.4206], ["Si", "2a", 0.9959, 0, 0.4966]], "relaxed_in": "r²SCAN", "starting_structure": "a calculated one from the Open Quantum Materials Database"}, "values": {"host_band_gap_eV": 1.05, "stable_charges": [1, -1], "transition_levels": [{"charges": "+1/-1", "above_valence_band_eV": 0.61, "below_conduction_band_eV": 0.44}], "formation_energy_with_fermi_level_at_valence_band_top_eV": {"+1": 1.69, "0": 2.53, "-1": 2.91}, "formation_energy_with_fermi_level_in_mid_gap_eV": 2.21, "growth_for_these_energies": {"favours_the_defect": "most", "chemical_potentials_from_elements_at_0_K_eV": {"H": -0.71}, "in_equilibrium_with": ["H₂ gas at 1000 K and 1 bar"]}, "capture_of_a_carrier": {"charge_before": 0, "captures": "electron", "zero_phonon_line_eV": 0.67, "relaxation_energy_eV": 0.16, "mean_phonon_energy_meV": 69, "huang_rhys_factor": null, "classical_barrier_to_nonradiative_capture_eV": 0.42, "emission_peak_if_radiative_eV": 0.51, "emission_width_at_300_K_eV": 0.26}}, "ground_state": {"method": "r²SCAN", "program": "our DFT code", "energy_above_hull_meV_per_atom": 7, "magnetic_order": "none"}, "notes_on_the_results": {"notes": ["Aligned by the mean electrostatic potential, HSE06's valence-band top lies 0.22 eV below r²SCAN's, and its conduction-band bottom 0.11 eV above r²SCAN's, whose gap is 0.72 eV with the supercell's settings. Unless it is said below, a deep level stays put while those edges move, so its depth changes by that edge's shift.", "The level (+1/−1) takes more than one electron at once (negative U), and there the charge 0 lies 0.23 eV higher.", "At a charge of +1, it has 1 Si at 1.55 Å and 1 Ge at 1.67 Å. At a charge of −1, it has 1 Si at 1.59 Å.", "At a charge of 0 the defect can capture an electron from the conduction-band bottom, which frees 0.67 eV. The atoms then move, by 1.8 amu^½ Å in mass-weighted distance, and give 0.16 eV to phonons, so the emission peaks at 0.51 eV. By the forces that set off that motion, the phonons' mean energy is 69 meV, and so the Huang–Rhys factor is 2.3. That makes the band 0.24 eV wide at half its height in the cold, and 0.26 eV at 300 K. The two states' parabolas cross 0.42 eV up, which is the classical barrier to capture without light. Any error in HSE06's gap passes into these energies. This capture is at the level (0/−1), 0.38 eV above the valence-band top and 0.67 eV below the conduction-band bottom. That isn't among the levels above, since the state at a charge of 0 misses being stable by 0.23 eV where it comes nearest. In that state, with one unpaired electron and 46% of the atoms' spin on one Ge and one H, it has 1 Si at 1.56 Å. Stiff modes rule the phonons' mean energy, and far softer ones the atoms' motion, so that Huang–Rhys factor can't be trusted. In our tests in GaN, this method's emission peaks were 0.15 to 0.9 eV too low.", "The remaining notes are on the crystal's structure and ground state.", "At its size, the gap in r²SCAN is typically 20 to 40% too narrow, by our tests, and can be under half the real one."]}, "run_times": {"this_property": ["Our DFT code, r²SCAN single point (32 atoms, 20 k-points): 22 s on 4 vCPUs (AMD EPYC).", "Our DFT code, HSE06 single point with band energies (32 atoms, 20 k-points, bands at 3 k-points): 5.2 min on 32 vCPUs (AMD EPYC).", "Our DFT code, r²SCAN single point with band energies (32 atoms, 48 k-points, bands at 4 k-points): 17 s on 16 vCPUs (AMD EPYC).", "Our DFT code, r²SCAN DFPT Γ-point phonons, permittivity and Born charges with their ground state (32 atoms, 80 k-points, further k-points of its own for the field's response): 23 min on 16 vCPUs (AMD EPYC).", "pydefect, finite-size charge corrections, 16 runs: 2 to 3 s each on 4 vCPUs (AMD EPYC), summing to 34 s.", "Its runs, timed or not, include those on the perfect crystal, and any on an element, but not those behind its hull of competing phases."]}}